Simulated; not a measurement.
{"formula": "HfNbRu2", "space_group": "Pmma", "property": "magnetic ground state among collinear orders", "method": {"name": "r²SCAN", "program": "dft", "known_error": "On metals with no moment on V to Ni or in an f shell in our tests, it told rightly whether a magnet has a net moment or is an antiferromagnet in 4 of 7, gave moments to 7 of 18 that have no magnetic order, and made weak magnets' moments several times too large. Its competing phases and elements may have used any of our builds. Put on one zero, their energies agreed within 0.13 meV per atom in nine of ten, but about one magnetic run in fifty ended in another state."}, "notes": ["The moments are spins alone, and a site's is that within a sphere whose radius is about 0.4 of its atom's shortest bond.", "A label such as Ru1 counts that element's sites, in the structure's order.", "The values with spin–orbit coupling rest on a further run, with no atom moved and the spins started along c. All the others leave it out.", "The polarisation is averaged over about 0.1 eV."], "caution": "Some of these results are doubtful; see the notes after them.", "structure": {"cell": {"a": 4.513, "b": 3.196, "c": 9.038}, "sites": [["Hf", "2e", 0.25, 0, 0.1277], ["Nb", "2e", 0.25, 0, 0.6187], ["Ru", "2f", 0.25, 0.5, 0.3745], ["Ru", "2f", 0.25, 0.5, 0.8714]], "relaxed_in": "r²SCAN", "starting_structure": "a calculated one from the Alexandria database"}, "values": {"magnetic_order": "ferromagnetic", "kind_of_order_is_decided_in_this_method": false, "net_moment_μB_per_formula_unit": 0.33, "magnetisation_T": 0.059, "site_moments_μB": {"Nb": 0.05, "Ru1": 0.28, "Ru2": 0.07}, "spin_polarisation_at_fermi_level_percent": 46, "with_spin_orbit": {"sizes_of_spin_moments_μB": {"Ru": {"from": 0.06, "to": 0.24}}, "net_spin_moment_μB_per_formula_unit": 0.28}, "without_it_on_the_same_k_points": {"sizes_of_spin_moments_μB": {"Ru": {"from": 0.06, "to": 0.25}}, "net_spin_moment_μB_per_formula_unit": 0.29}, "list_of_orders": [{"order": "parallel spins", "energy_meV_per_magnetic_atom": 0}, {"order": "spins opposed in half of the Ru1–Ru1 pairs at 7.13 Å", "energy_meV_per_magnetic_atom": 2.1}, {"order": "no moments", "energy_meV_per_magnetic_atom": 10.1}]}, "ground_state": {"method": "r²SCAN", "program": "dft", "energy_above_hull_meV_per_atom": 52}, "notes_on_the_results": {"notes": ["By their coarse meshes of k-points, the list's energies can be several meV off.", "The magnetic order is undecided, since the lowest states are too close to rank with confidence. One of them has opposed spins and no net moment, and the values are for another. DFT often gives a metal weak moments that the real one lacks, so this one's may not be real.", "This is the lowest state found from 12 collinear starts. The list's distances and energies, per magnetic atom, are from rougher runs with fewer k-points, on the structure relaxed from parallel spins. With the full k-points, and relaxed only where that promised a gain, the best other state lies 2.7 meV per magnetic atom higher. The atoms that count as magnetic here are half of the Ru."]}}